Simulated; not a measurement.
{"formula": "BaCuP", "space_group": "P6_3/mmc", "property": "Seebeck coefficient against doping and temperature", "of": {"carriers": "holes"}, "method": {"name": "Boltzmann equation at a constant relaxation time, on r²SCAN's bands with spin–orbit coupling", "program": "The DFT code and BoltzTraP2 26.3.1", "known_error": "In our tests on six undoped semimetals at 300 K, it had the wrong sign in four, and missed the measured coefficients by 9 to 177 μV/K. In later tests with the DFT code on ScAs and WSi₂, whose bands overlap by over 1 eV, it had the right signs, and missed their small coefficients by up to 7 μV/K. Our only test on a doped crystal whose bands overlap by over 0.1 eV in r²SCAN was Cu₃SbSe₄, which is really a semiconductor, and there it missed measured coefficients by up to 340 μV/K. Our checks add no k-points between the lines that a note describes, so a value can occasionally be off by several times what they show, above all where many bands cross near an edge, as in a supercell."}, "notes": ["Each mass is that of one parabolic band with as many holes and the same conductivity or Seebeck coefficient. Those are of the holes alone, and count the undoped crystal's own among them.", "The values without an axis are for grains of all orientations side by side.", "While one sign of carrier conducts, the coefficient depends on how the relaxation time changes with energy, and not on its length. The second set of values has scattering in proportion to the density of states, which in doped crystals missed measurements by more, nearly always falling short, and sometimes had the wrong sign. Among undoped semimetals it had the measured sign in CoSi, NbP, NbAs, TaAs and ScAs, but on r²SCAN's bands not in Fe₂VAl.", "Doping only moves the Fermi level in the static crystal's bands, which is crude at 10²¹ per cm³. Phonon drag and polarons are left out, and whether the crystal can be so doped or so heated isn't calculated."], "caution": "Some of these results are doubtful; see the notes after them.", "values": {"net_doping_per_cm3": [1e+18, 1e+19, 1e+20, 1e+21], "seebeck_coefficient_microvolt_per_K": {"300 K": [-1, -1, 1, 21], "600 K": [0, 0, 5, 39], "900 K": [2, 2, 8, 51]}, "seebeck_coefficient_with_scattering_by_density_of_states_microvolt_per_K": {"300 K": [2, 2, 3, -7], "600 K": [3, 4, 5, 1], "900 K": [4, 4, 5, 9]}, "seebeck_coefficient_by_axis_microvolt_per_K": {"a": {"300 K": [6, 6, 8, 22], "600 K": [12, 13, 17, 44], "900 K": [18, 19, 25, 59]}, "c": {"300 K": [-36, -37, -39, -22], "600 K": [-67, -68, -71, -70], "900 K": [-89, -90, -93, -107]}}, "conductivity_over_relaxation_time_1e18_per_ohm_m_s": {"300 K": [39, 39, 39, 54], "600 K": [41, 41, 41, 55], "900 K": [45, 45, 45, 57]}, "conductivity_over_relaxation_time_by_axis_1e18_per_ohm_m_s": {"a": {"300 K": [49, 49, 50, 78], "600 K": [52, 52, 53, 79], "900 K": [57, 57, 58, 82]}, "c": {"300 K": [19, 19, 17, 5.9], "600 K": [19, 19, 18, 6.9], "900 K": [20, 20, 19, 8.5]}}, "undoped_seebeck_coefficient_microvolt_per_K": {"300 K": -1, "600 K": 0, "900 K": 2}, "undoped_seebeck_coefficient_with_scattering_by_density_of_states_microvolt_per_K": {"300 K": 2, "600 K": 3, "900 K": 4}, "undoped_seebeck_coefficient_by_axis_microvolt_per_K": {"a": {"300 K": 6, "600 K": 12, "900 K": 18}, "c": {"300 K": -36, "600 K": -67, "900 K": -89}}, "undoped_conductivity_over_relaxation_time_1e18_per_ohm_m_s": {"300 K": 39, "600 K": 41, "900 K": 45}, "undoped_conductivity_over_relaxation_time_by_axis_1e18_per_ohm_m_s": {"a": {"300 K": 49, "600 K": 52, "900 K": 57}, "c": {"300 K": 19, "600 K": 19, "900 K": 20}}, "undoped_carriers_of_each_sign_per_cm3": {"300 K": 2.7e+20, "600 K": 3.1e+20, "900 K": 3.7e+20}, "fermi_level_below_the_valence_band_top_eV": {"300 K": [0.26, 0.26, 0.28, 0.47], "600 K": [0.26, 0.26, 0.28, 0.46], "900 K": [0.26, 0.27, 0.28, 0.45]}, "conductivity_mass_in_electron_masses": {"300 K": [0.37, 0.37, 0.38, 0.53], "600 K": [0.39, 0.4, 0.41, 0.55], "900 K": [0.44, 0.44, 0.45, 0.57]}, "seebeck_mass_in_electron_masses": {"300 K": [0.63, 0.63, 0.64, 0.77], "600 K": [0.67, 0.67, 0.68, 0.86], "900 K": [0.73, 0.73, 0.74, 0.91]}, "highest_power_factor_over_relaxation_time_1e10_W_per_m_K2_s": {"300 K": 2.3, "600 K": 8.3, "900 K": 15}, "doping_at_that_power_factor_per_cm3": {"300 K": 1e+21, "600 K": 1e+21, "900 K": 1e+21}, "seebeck_coefficient_at_that_power_factor_microvolt_per_K": {"300 K": 21, "600 K": 39, "900 K": 51}, "overlap_of_these_bands_eV": 0.45}, "structure": {"cell": {"a": 4.189, "c": 9.21}, "sites": [["Ba", "2a", 0, 0, 0], ["Cu", "2c", "1/3", "2/3", 0.25], ["P", "2d", "1/3", "2/3", 0.75]], "relaxed_in": "r²SCAN", "starting_structure": "a calculated one from the Materials Project"}, "ground_state": {"method": "r²SCAN", "program": "dft", "energy_above_hull_meV_per_atom": 0, "magnetic_order": "none"}, "notes_on_the_results": {"notes": ["The undoped crystal's own electrons and holes change the coefficient by 10 μV/K or more up to 10²⁰ per cm³ at 300 K, up to 10²¹ at 600 K and up to 10²¹ at 900 K, and the second set's often at heavier doping and lower temperature too. Those values, of which some even have their sign reversed, hang on the overlap, and on giving electrons and holes the same relaxation time. r²SCAN can close a real gap. HSE06 gives these bands no gap.", "The bands have an overlap of 0.45 eV, against an overlap of 0.43 eV without spin–orbit coupling. A narrow gap or an overlap can change much with the method, and these results with it.", "Within 0.3 eV of their top, the valence bands have maxima at Γ (one valley) and at Γ (one valley, 0.04 eV lower).", "The sums count the calculated bands' states within 1.2 eV of the band edges, with BoltzTraP2's limit on the Fermi function's argument (fd._FD_XMAX) set to 60. For the second set, our script finds the mean squared velocity at each energy in bins of 0.005 meV, on up to eight randomly shifted k-meshes.", "BoltzTraP2 interpolated the bands from 811 k-points that symmetry leaves distinct, and misses further points near the edges by about 1 meV. The crystal's lattice planes lie up to 9.2 Å apart, so each k-point near a band edge was put on a line of 16 across the zone, at right angles to those planes. As a check, the sums were repeated with lines of half as many, and with a Fourier series that is smoother from one line to the next, and on a coarser mesh of the interpolated bands, each time with other random shifts. That changes the given tables of Seebeck coefficients and conductivities by 3% or less, with a coefficient's size taken as at least 86 μV/K and at most 500.", "If the real crystal has a gap, even HSE06 may leave it too narrow or closed, since the structure was relaxed without one, which can move the bonds that set it.", "The undoped values hang on the overlap, and the coefficient above all on the assumption that electrons and holes have the same relaxation time. At 300 K the two sets disagree even in its sign, so the bands alone don't settle it.", "The highest power factor is sought among the dopings of 10¹⁷ to 10²¹ per cm³ that give the coefficient the carriers' own sign, and leave the Fermi level within 0.5 eV of the overlap. At 300, 600 and 900 K it is still rising at one of those limits. At 300, 600 and 900 K its coefficient is under 100 μV/K in size, so the carriers' own conduction of heat would leave a poor thermoelectric.", "The remaining notes are on the crystal's structure and ground state.", "Learned potentials relaxed some other structures of this formula and put them higher, and DFT didn't calculate them, so one may still be lower."]}, "run_times": {"this_property": ["r²SCAN+SOC single point with band energies, 4 runs (6 atoms, 500 k-points): from 10 s (bands at 36 k-points) to 28 s (bands at 241 k-points) on 16 vCPUs, summing to 79 s.", "r²SCAN+SOC single point with band energies, 2 runs (6 atoms, 500 k-points): 2.2 min (bands at 156 k-points) and 3.0 min (bands at 155 k-points) on 4 vCPUs (Intel Xeon).", "BoltzTraP2, band interpolation and Boltzmann transport, 4 runs (6 atoms, 6 bands): from 26 s to 59 s (both of those: 811 irreducible k-points) on 4 vCPUs (AMD EPYC), summing to 3.0 min.", "BoltzTraP2, band interpolation and search for valleys (6 atoms, 6 bands, 506 irreducible k-points): 27 s on 4 vCPUs (Intel Xeon).", "Together these used 55 vCPU-minutes."]}}